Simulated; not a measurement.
{"formula": "Ba3PbF8", "space_group": "I4/mmm", "property": "spin–orbit splittings at the band edges", "method": {"name": "r²SCAN with spin–orbit coupling", "program": "dft", "known_error": "In our tests on 11 semiconductors with no atom heavier than tellurium, r²SCAN's split-off energies were typically 5% under the measured ones (in Carrier and Wei, arXiv:cond-mat/0403409), while its gaps are usually too narrow, and its spin splittings have had only one test against measurement (Sakano et al., arXiv:1205.3005)."}, "notes": ["The bands, and so the gap, were made self-consistent with spin–orbit coupling, with no atom moved.", "The crystal has an inversion, which with time reversal keeps every level twofold, so no band's spins are split.", "Coordinates of k are in the reciprocal axes of the conventional cell.", "The remaining notes are on the crystal's structure and ground state.", "Without spin–orbit coupling, the gap in r²SCAN of a halide of Tl or Pb is typically about 10% too narrow.", "With spin–orbit coupling a gap in r²SCAN is usually too narrow, so it needn't be nearer the real one than the gap without."], "structure": {"cell": {"a": 6.127, "c": 12.241}, "sites": [["Ba", "2a", 0, 0, 0], ["Ba", "4d", 0, 0.5, 0.25], ["Pb", "2b", 0, 0, 0.5], ["F", "16m", 0.2444, 0.2444, 0.3775]], "relaxed_in": "r²SCAN", "starting_structure": "a calculated one, made by putting other elements into a structure from the Materials Project or the Crystallography Open Database and relaxing it with the learned potential PET-OMat"}, "values": {"r²SCAN_gap_without_the_coupling_eV": 5.93, "r²SCAN_gap_with_the_coupling_eV": 5.33, "valence_top_at": "zone-boundary point k = (0.5, 0.5, 0.5)", "conduction_bottom_at": "zone-boundary point k = (0.5, 0, 0.5)", "valence_spin_splitting_meV": 0, "valence_spin_splitting_coefficient_α_eV_Å": 0, "conduction_spin_splitting_meV": 0, "conduction_spin_splitting_coefficient_α_eV_Å": 0}, "ground_state": {"method": "r²SCAN", "program": "dft", "energy_above_hull_meV_per_atom": 5, "magnetic_order": "none"}, "notes_on_the_results": {"notes": ["Without the coupling, neither edge is a threefold level that lies clear of the other bands, so no split-off energy is given."]}, "run_times": {"this_property": ["r²SCAN+SOC single point with band energies (12 atoms, 36 k-points, with a search for the band edges over many further k-points): 7 s on 16 vCPUs (AMD EPYC)."]}}